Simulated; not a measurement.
{"formula": "YPtGe2", "space_group": "Immm", "property": "vacancy", "of": {"defect": "Pt vacancy", "charge": 0}, "method": {"name": "r²SCAN supercell, relaxed in a fixed cell", "program": "dft", "known_error": "In 25 pure metals the vacancy's energy was 0.3 eV from the measured one on average and up to 1.1 eV off; no alloy or metallic compound was checked, and of magnetic compounds only two oxides, whose O vacancies were 0.3 and 0.9 eV too high."}, "notes": ["The values leave out spin–orbit coupling."], "values": {"formation_energy_with_its_atom_put_in_its_element_eV": null, "element_as": null, "change_of_net_moment_muB": null}, "structure": {"cell": {"a": 4.323, "b": 8.699, "c": 16.436}, "sites": [["Y", "4g", 0, 0.2381, 0], ["Y", "4i", 0, 0, 0.2008], ["Pt", "8l", 0, 0.2474, 0.3518], ["Ge", "4i", 0, 0, 0.4275], ["Ge", "4j", 0.5, 0, 0.0739], ["Ge", "8l", 0, 0.3496, 0.2014]], "relaxed_in": "r²SCAN", "starting_structure": "a calculated one from the Materials Project"}, "ground_state": {"method": "r²SCAN", "program": "dft", "energy_above_hull_meV_per_atom": 0, "magnetic_order": "none"}, "notes_on_the_results": {"notes": ["Its energy isn't settled. One Y lies 6.9 Å away, about as far as the supercell reaches, yet its bond to one Ge, which is 5.5 Å from the defect, goes from 3.36 to 3.61 Å. So the distortion may be that of the defect and its copies together, and a lone one's may differ. In a supercell of 48 atoms that repeats every 9.5 Å, the calculation gave 2.69 eV for the vacancy, against fcc Pt (space group Fm-3m). A lone vacancy's energy in this crystal may be very different, so nothing here counts as a value. A learned potential (PET-OMat) gave DFT its first guess."]}, "run_times": {"this_property": ["The learned potential PET-OMat, relaxations of a supercell with a vacancy (47 atoms, 1 defect position): 53 s on 16 vCPUs (AMD EPYC).", "r²SCAN relaxation in a fixed cell, 3 runs (3×3×3 k-mesh, 8 steps): from 1.8 min (47 atoms) to 2.0 min (48 atoms) on 16 vCPUs (AMD EPYC), summing to 5.8 min.", "r²SCAN single point, 7 runs: from 41 s (47 atoms, 3×3×3 k-mesh) to 3.0 min (47 atoms, 168 k-points) on 16 vCPUs (AMD EPYC), summing to 11 min.", "r²SCAN single point (16 atoms, 81 k-points): 33 s on 4 vCPUs (AMD EPYC).", "Together these used 4.8 vCPU-hours.", "Its runs, timed or not, include those on the perfect crystal, but not any shared ones behind its element's energy."]}}